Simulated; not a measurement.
{"formula": "CuMnFe4O8", "space_group": "F-43m", "property": "magnetic ground state among collinear orders", "method": {"name": "r²SCAN+U (U = 1.7 eV on Mn and 2.5 eV on Fe)", "program": "dft", "known_error": "On oxides and halides with a U in our tests, it told rightly whether a magnet has a net moment or is an antiferromagnet in 158 of 184, missed measured ordered moments by 0.3 μB on average, and gave an order to 10 of 11 that really have none. Its competing phases and elements may have used any of our builds. Put on one zero, their energies agreed within 0.13 meV per atom in nine of ten, but about one magnetic run in fifty ended in another state."}, "notes": ["The moments are spins alone, and a site's is that within a sphere whose radius is about 0.4 of its atom's shortest bond.", "A label such as O1 counts that element's sites, in the structure's order.", "The polarisation is averaged over about 0.1 eV.", "r²SCAN binds monovalent Cu in oxides too weakly against divalent Cu and the metal, by about 0.1 eV for each Cu atom in our test against measurement. So it makes Cu₂O unstable against CuO and Cu, though the real one is stable."], "caution": "Some of these results are doubtful; see the notes after them.", "values": {"magnetic_order": "ferrimagnetic", "kind_of_order_is_decided_in_this_method": true, "net_moment_μB_per_formula_unit": 14.0, "magnetisation_T": 1.07, "site_moments_μB": {"Cu": -0.48, "Mn": -3.91, "Fe": 3.97, "O1": 0.27, "O2": 0.21}, "spin_polarisation_at_fermi_level_percent": 100, "whole_band_gap_of_the_insulating_spin_eV": 1.14, "list_of_orders": [{"order": "the ground state's order (spins opposed in none of the Fe–Fe pairs at 3.00 Å, none at 3.02 Å and all of the Fe–Mn pairs at 3.53 Å)", "energy_meV_per_magnetic_atom": -95}, {"order": "spins opposed in half of the Fe–Fe pairs at 3.00 Å, half at 3.02 Å and 3/4 of the Fe–Mn pairs at 3.53 Å (0.6 μB on Cu)", "energy_meV_per_magnetic_atom": -73}, {"order": "spins opposed in 2/3 of the Fe–Fe pairs at 3.00 Å, none at 3.02 Å and half of the Fe–Mn pairs at 3.53 Å", "energy_meV_per_magnetic_atom": -61}, {"order": "parallel spins on Mn and Fe with Cu opposed", "energy_meV_per_magnetic_atom": 0}]}, "structure": {"cell": {"a": 8.478}, "sites": [["Cu", "4a", 0, 0, 0], ["Mn", "4c", 0.25, 0.25, 0.25], ["Fe", "16e", 0.6249, 0.6249, 0.6249], ["O", "16e", 0.3864, 0.3864, 0.3864], ["O", "16e", 0.8652, 0.8652, 0.8652]], "relaxed_in": "r²SCAN+U (U = 1.7 eV on Mn and 2.5 eV on Fe)", "starting_structure": "a calculated one from the Materials Project"}, "ground_state": {"method": "r²SCAN+U", "program": "dft", "energy_above_hull_meV_per_atom": 64}, "notes_on_the_results": {"notes": ["By their coarse meshes of k-points, the list's energies can be several meV off.", "Spins are parallel out to 3.00 Å, and opposed in all of the Fe–Mn pairs at 3.51 Å.", "This is the lowest state found from 13 collinear starts. The list's distances and energies, per Mn or Fe atom, are from rougher runs with fewer k-points, on the structure relaxed from parallel spins. With the two compared states relaxed and with the full k-points, this state lies 103 meV per Mn or Fe atom below the state whose large Mn and Fe spins are parallel. The list leaves out further states, from −67 up.", "The electrons with a U may settle in several states, and this is the lowest that a search found in this cell.", "The ground state's Fermi level lies less than 0.1 eV below a gap of about 0.9 eV, with 1 hole between them for every 14 atoms. It is a half-metal, with its gap in the minority spin.", "The crystal comes out as a metal with its U, which suits insulators: a U favours moments, and an order of charges or orbitals that would open a gap can be missed."]}}